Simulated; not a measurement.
{"series": "Ions by the loss of Cl from MCl3Br2, in the gas", "what_changes": "the central atom, M", "about": "These values are gathered from the members' own records, and the series may have further members that aren't given here. A pair of members is compared in the methods that have both. The methods disagree on it if two put it in opposite orders, each by more than any stated margin, and it's otherwise too close to tell if one is within that margin. Signs are counted likewise. A percentage is null where the mean size is within the margin. Agreement between methods doesn't show that they're right.", "quantities": [{"quantity": "the threshold at 0 K of dissociative attachment, with the electron on what is lost, in eV", "methods_and_checks": ["A threshold is the least energy that an electron has to bring for the parts at rest, with no barrier or resonance calculated, and a negative one means that the step gives out energy. Single points in PySCF, in a triple-zeta basis with diffuse functions (quadruple zeta for CCSD(T)), on ωB97X-D3(BJ) structures, with a shared spin–orbit shift and, unless the value is vertical, zero-point energy. A member may never have been made. Each ion has the lowest form that any start reached. Other isomers weren't searched for, and may lie lower. Thresholds of attachment aren't checked against measurements."], "members": [{"member": "e⁻ + TaCl3Br2 → TaCl2Br2 + Cl⁻", "ωB97M-V": -0.12, "PBE0-D3(BJ)": 0.08, "r²SCAN-D4": 0.16, "B2GP-PLYP-D3(BJ)": 0.19, "CCSD(T)": 0.03}, {"member": "e⁻ + MoCl3Br2 → MoCl2Br2 + Cl⁻", "ωB97M-V": -1.91, "PBE0-D3(BJ)": -1.67, "r²SCAN-D4": -1.52, "B2GP-PLYP-D3(BJ)": -1.46, "CCSD(T)": -1.66}, {"member": "e⁻ + WCl3Br2 → WCl2Br2 + Cl⁻", "ωB97M-V": -0.99, "PBE0-D3(BJ)": -0.78, "r²SCAN-D4": -0.71, "B2GP-PLYP-D3(BJ)": -0.66, "CCSD(T)": -0.84}], "agreement": {"margin": 0.05, "all methods": {"on_each_member's_sign": {"agree": 2, "disagree": 1}, "on_each_pair's_order": {"agree": 3, "disagree": 0}}, "PBE0-D3(BJ) against ωB97M-V": {"on_each_member's_sign": {"agree": 2, "disagree": 1}, "on_each_pair's_order": {"agree": 3, "disagree": 0}, "mean_difference": 0.217, "mean_absolute_difference_as_percent_of_the_mean_size": 21.5, "mean_absolute_difference_in_changes_between_members_as_percent_of_their_mean_size": 2.2}, "r²SCAN-D4 against ωB97M-V": {"on_each_member's_sign": {"agree": 2, "disagree": 1}, "on_each_pair's_order": {"agree": 3, "disagree": 0}, "mean_difference": 0.317, "mean_absolute_difference_as_percent_of_the_mean_size": 31.5, "mean_absolute_difference_in_changes_between_members_as_percent_of_their_mean_size": 6.1}, "B2GP-PLYP-D3(BJ) against ωB97M-V": {"on_each_member's_sign": {"agree": 2, "disagree": 1}, "on_each_pair's_order": {"agree": 3, "disagree": 0}, "mean_difference": 0.363, "mean_absolute_difference_as_percent_of_the_mean_size": 36.1, "mean_absolute_difference_in_changes_between_members_as_percent_of_their_mean_size": 7.8}, "CCSD(T) against ωB97M-V": {"on_each_member's_sign": {"agree": 2, "disagree": 0, "too_close_to_tell": 1}, "on_each_pair's_order": {"agree": 3, "disagree": 0}, "mean_difference": 0.183, "mean_absolute_difference_as_percent_of_the_mean_size": 18.2, "mean_absolute_difference_in_changes_between_members_as_percent_of_their_mean_size": 5.6}}}, {"quantity": "the threshold at 0 K of dissociative ionisation, in eV", "methods_and_checks": ["A threshold is the least energy that an electron has to bring for the parts at rest, with no barrier or resonance calculated, and a negative one means that the step gives out energy. Single points in PySCF, in a triple-zeta basis with diffuse functions (quadruple zeta for CCSD(T)), on ωB97X-D3(BJ) structures, with a shared spin–orbit shift and, unless the value is vertical, zero-point energy. A member may never have been made. Each ion has the lowest form that any start reached. Other isomers weren't searched for, and may lie lower. The check that follows covers only the members that are marked as within it. On 16 measured thresholds of dissociative ionisation (of halomethanes, three hydrides and three carbonyls), ωB97M-V is off by a mean of 0.25 eV (2.1%), which passes the limit of 3% that was set beforehand, as do its trends."], "members": [{"member": "e⁻ + TaCl3Br2 → TaCl2Br2⁺ + Cl + 2 e⁻", "ωB97M-V": 10.62, "PBE0-D3(BJ)": 10.59, "r²SCAN-D4": 10.61, "B2GP-PLYP-D3(BJ)": 10.56, "CCSD(T)": 10.55}, {"member": "e⁻ + MoCl3Br2 → MoCl2Br2⁺ + Cl + 2 e⁻", "ωB97M-V": 10.47, "PBE0-D3(BJ)": 10.44, "r²SCAN-D4": 10.45, "B2GP-PLYP-D3(BJ)": 10.37, "CCSD(T)": 10.43}, {"member": "e⁻ + WCl3Br2 → WCl2Br2⁺ + Cl + 2 e⁻", "ωB97M-V": 10.7, "PBE0-D3(BJ)": 10.65, "r²SCAN-D4": 10.65, "B2GP-PLYP-D3(BJ)": 10.62, "CCSD(T)": 10.63}], "agreement": {"margin": 0.05, "all methods": {"on_each_member's_sign": {"agree": 3, "disagree": 0}, "on_each_pair's_order": {"agree": 2, "disagree": 0, "too_close_to_tell": 1}}, "PBE0-D3(BJ) against ωB97M-V": {"on_each_member's_sign": {"agree": 3, "disagree": 0}, "on_each_pair's_order": {"agree": 3, "disagree": 0}, "mean_difference": -0.0367, "mean_absolute_difference_as_percent_of_the_mean_size": 0.3, "mean_absolute_difference_in_changes_between_members_as_percent_of_their_mean_size": 8.7}, "r²SCAN-D4 against ωB97M-V": {"on_each_member's_sign": {"agree": 3, "disagree": 0}, "on_each_pair's_order": {"agree": 2, "disagree": 0, "too_close_to_tell": 1}, "mean_difference": -0.0267, "mean_absolute_difference_as_percent_of_the_mean_size": 0.3, "mean_absolute_difference_in_changes_between_members_as_percent_of_their_mean_size": 17.4}, "B2GP-PLYP-D3(BJ) against ωB97M-V": {"on_each_member's_sign": {"agree": 3, "disagree": 0}, "on_each_pair's_order": {"agree": 3, "disagree": 0}, "mean_difference": -0.08, "mean_absolute_difference_as_percent_of_the_mean_size": 0.8, "mean_absolute_difference_in_changes_between_members_as_percent_of_their_mean_size": 17.4}, "CCSD(T) against ωB97M-V": {"on_each_member's_sign": {"agree": 3, "disagree": 0}, "on_each_pair's_order": {"agree": 3, "disagree": 0}, "mean_difference": -0.06, "mean_absolute_difference_as_percent_of_the_mean_size": 0.6, "mean_absolute_difference_in_changes_between_members_as_percent_of_their_mean_size": 13.0}}}, {"quantity": "the threshold at 0 K of dissociative attachment, with the electron on what remains, in eV", "methods_and_checks": ["A threshold is the least energy that an electron has to bring for the parts at rest, with no barrier or resonance calculated, and a negative one means that the step gives out energy. Single points in PySCF, in a triple-zeta basis with diffuse functions (quadruple zeta for CCSD(T)), on ωB97X-D3(BJ) structures, with a shared spin–orbit shift and, unless the value is vertical, zero-point energy. A member may never have been made. Each ion has the lowest form that any start reached. Other isomers weren't searched for, and may lie lower. Thresholds of attachment aren't checked against measurements."], "members": [{"member": "e⁻ + TaCl3Br2 → TaCl2Br2⁻ + Cl", "ωB97M-V": 1.39, "PBE0-D3(BJ)": 1.66, "r²SCAN-D4": 1.88, "B2GP-PLYP-D3(BJ)": 1.84, "CCSD(T)": 1.58}, {"member": "e⁻ + MoCl3Br2 → MoCl2Br2⁻ + Cl", "note": "CCSD(T) is unsure, since its triples move it by 0.90 eV for this value.", "ωB97M-V": -1.33, "PBE0-D3(BJ)": -0.91, "r²SCAN-D4": -0.55, "B2GP-PLYP-D3(BJ)": -0.63, "CCSD(T)": -1.02}, {"member": "e⁻ + WCl3Br2 → WCl2Br2⁻ + Cl", "note": "CCSD(T) is unsure, since its triples move it by 0.63 eV for this value.", "ωB97M-V": 0.2, "PBE0-D3(BJ)": 0.54, "r²SCAN-D4": 0.83, "B2GP-PLYP-D3(BJ)": 0.71, "CCSD(T)": 0.35}], "agreement": {"margin": 0.05, "all methods": {"on_each_member's_sign": {"agree": 3, "disagree": 0}, "on_each_pair's_order": {"agree": 3, "disagree": 0}}, "PBE0-D3(BJ) against ωB97M-V": {"on_each_member's_sign": {"agree": 3, "disagree": 0}, "on_each_pair's_order": {"agree": 3, "disagree": 0}, "mean_difference": 0.343, "mean_absolute_difference_as_percent_of_the_mean_size": 35.3, "mean_absolute_difference_in_changes_between_members_as_percent_of_their_mean_size": 5.5}, "r²SCAN-D4 against ωB97M-V": {"on_each_member's_sign": {"agree": 3, "disagree": 0}, "on_each_pair's_order": {"agree": 3, "disagree": 0}, "mean_difference": 0.633, "mean_absolute_difference_as_percent_of_the_mean_size": 65.1, "mean_absolute_difference_in_changes_between_members_as_percent_of_their_mean_size": 10.7}, "B2GP-PLYP-D3(BJ) against ωB97M-V": {"on_each_member's_sign": {"agree": 3, "disagree": 0}, "on_each_pair's_order": {"agree": 3, "disagree": 0}, "mean_difference": 0.553, "mean_absolute_difference_as_percent_of_the_mean_size": 56.8, "mean_absolute_difference_in_changes_between_members_as_percent_of_their_mean_size": 9.2}, "CCSD(T) against ωB97M-V": {"on_each_member's_sign": {"agree": 3, "disagree": 0}, "on_each_pair's_order": {"agree": 3, "disagree": 0}, "mean_difference": 0.217, "mean_absolute_difference_as_percent_of_the_mean_size": 22.3, "mean_absolute_difference_in_changes_between_members_as_percent_of_their_mean_size": 5.9}}}]}